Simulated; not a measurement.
{"formula": "SrInGa2", "space_group": "Pnma", "property": "relaxed structure and formation energy", "method": {"name": "r²SCAN", "program": "dft", "known_error": "On alloys and other crystals with few anions or none in our tests, it missed measured formation enthalpies by 0.05 eV per atom and volumes by 1.5% on average. Its competing phases and elements may have used any of our builds. Put on one zero, their energies agreed within 0.13 meV per atom in nine of ten, but about one magnetic run in fifty ended in another state."}, "notes": ["A learned potential took the relaxation's first steps, and DFT finished it. No distortion of lower symmetry was looked for, except any that an order of spins or orbitals brings, so the crystal may be unstable against one.", "The hull is built from a list of measured and predicted phases of these elements, in the same method. Most of those were relaxed by a learned potential and then loosely by DFT, which in a few left the potential's cell as it was.", "The states at the Fermi level are averaged over about 0.1 eV.", "A label such as Ga1 counts that element's sites, in the structure's order.", "The formation energy is relative to fcc Sr (ferromagnetic in r²SCAN, unlike the real metal; the moments lower that metal by about 8 meV per Sr atom), tetragonal In and α-Ga.", "Our list of phases has no other structure of this formula, so none was compared."], "values": {"formation_energy_eV_per_atom": -0.502, "energy_above_hull_meV_per_atom": 30, "cohesive_energy_eV_per_atom": 2.97, "band_gap_eV": 0.0, "states_at_fermi_level_per_eV_per_atom": 0.32, "unenhanced_sommerfeld_coefficient_mJ_per_K2_per_mol_of_atoms": 0.74, "density_g_per_cm3": 5.69, "volume_Å3_per_atom": 24.95, "magnetic_order": "none", "dimensions_of_bonding": 3, "is_polar": false, "nearest_neighbours_Å": {"Ga–Ga": 2.51, "In–Ga": 2.74, "Sr–Ga": 3.32}, "neighbours": {"Sr": "9 Ga at 3.32 to 3.60 Å and 4 In (2 at 3.57, 1 at 3.58 and 1 at 3.77 Å)", "In": "5 Ga (2 at 2.74, 1 at 2.78 and 2 at 2.90 Å), 2 In at 3.55 Å and 4 Sr (2 at 3.57, 1 at 3.58 and 1 at 3.77 Å)", "Ga1": "2 Ga at 2.51 and 2.63 Å, 3 In (1 at 2.78 and 2 at 2.90 Å) and 4 Sr (2 at 3.39 and 2 at 3.49 Å)", "Ga2": "2 Ga at 2.51 and 2.63 Å, 2 In at 2.74 Å and 5 Sr (2 at 3.32, 1 at 3.41 and 2 at 3.60 Å)"}, "lowest_mixture_of_other_formulas": [{"formula": "SrGa4", "space_group": "I4/mmm", "share_of_atoms": 0.625, "formation_energy_eV_per_atom": -0.479, "structure_is_from": "the Materials Project"}, {"formula": "SrIn2", "space_group": "P6_3/mmc", "share_of_atoms": 0.375, "formation_energy_eV_per_atom": -0.621, "structure_is_from": "the Materials Project"}], "energy_above_that_mixture_meV_per_atom": 30}, "structure": {"cell": {"a": 7.63, "b": 4.444, "c": 11.775}, "sites": [["Sr", "4c", 0.1363, 0.25, 0.1371], ["In", "4c", 0.1568, 0.25, 0.4407], ["Ga", "4c", 0.0304, 0.25, 0.6618], ["Ga", "4c", 0.1866, 0.25, 0.849]], "relaxed_in": "r²SCAN", "before_relaxation": {"source": "a calculated one from the Alexandria database", "space_group": "Pnma", "cell": {"a": 7.656, "b": 4.511, "c": 11.879}, "sites": [["Sr", "4c", 0.1416, 0.25, 0.1385], ["In", "4c", 0.1588, 0.25, 0.4419], ["Ga", "4c", 0.0258, 0.25, 0.6624], ["Ga", "4c", 0.1774, 0.25, 0.8527]]}}, "notes_on_the_results": {"notes": ["No moments survive from a start with parallel spins."]}, "run_times": {"relaxation_and_ground_state": ["The learned potential PET-MAD, first guess at the structure, which DFT may not use (16 atoms): 9 s on 4 vCPUs (AMD EPYC).", "r²SCAN single point, 2 runs (16 atoms): 25 s (96 k-points, light settings) and 42 s (30 k-points, spin-polarised) on 4 vCPUs (Intel Xeon).", "r²SCAN single point, 2 runs (16 atoms): 10 s (96 k-points, spin-polarised, light settings) and 18 s (240 k-points) on 16 vCPUs (Intel Xeon).", "r²SCAN relaxation (16 atoms, 96 k-points, 6 steps): 10 s on 16 vCPUs (AMD EPYC).", "r²SCAN single point with band energies (16 atoms, 112 k-points, bands at 126 k-points): 13 s on 16 vCPUs (AMD EPYC).", "Together these used 19 vCPU-minutes."]}}